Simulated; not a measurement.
{"fragment": "Al(CH3)3", "formula": "AlC3H9", "face": "Rh(211)", "about": "Part of a network of reactions for the thermal atomic layer deposition of Rh on itself. The slab was cut from the crystal at rev-vdW-DF2's lattice (a = 3.811 Å), and is 8.4 Å thick, with its lowest 50% of atoms held. It has (111) terraces three atoms wide, between (100) steps. In rev-vdW-DF2's tests of this slab with Cl, CO and an adatom, a finer k-mesh than the energies' moved an energy of adsorption by up to 0.02 eV (1.3%), a wider cell (where the site was the same) by 0.006 eV (0.4%), and more held layers by 0.03 eV (1.7%), where the percentages are of those energies' mean size. The clean slab has no moment in rev-vdW-DF2, but r²SCAN+rVV10 has a magnetic state that is 2 meV an atom lower, which isn't used.", "method": "Plane-wave PAW DFT. rev-vdW-DF2 made the structures and vibrations, from starts that learned potentials proposed, and r²SCAN+rVV10, optB88-vdW and RPBE are single points on those structures. optB88-vdW is close kin to rev-vdW-DF2, so their agreement shows little, and RPBE has no dispersion, so it binds large fragments too weakly. A star marks what is adsorbed. Each fragment is alone in its cell on a clean face, where a film that grows is crowded and rough. Energies are electronic, with no zero-point energy unless they say so. The slab is Rh72, with its lowest 36 atoms held, in a cell of 1.07 nm² by 25 Å, with a dipole correction. Its k-mesh is 2×2 shifted for structures and 3×3 for energies, which are extrapolated from a Gaussian smearing of 0.2 eV. Each energy had a search for lower electronic states. rev-vdW-DF2's also tested for a magnet, and the other methods have spin only where it found one. Free molecules and solids were relaxed in rev-vdW-DF2 too, in cells and meshes of their own, and each method has one cutoff for them and the slab. Atoms count as bonded within 1.22 times the sum of their covalent radii plus 0.1 Å, and hollows of different stacking aren't told apart. Wavenumbers are with the slab held still, so by the reduced mass the stretch of a bond to one of its atoms is too low, by up to about half where that atom is much the lighter.", "search": "The learned potential PET-MAD relaxed 112 starts, which were made by bringing the free molecule down onto the face, and as that could put its centre on the slab, 48 more that were docked. It then tried 64 changes to the lowest. Another learned potential relaxed 144 more starts. DFT relaxed 5 of the proposed structures.", "known_errors": ["Against 9 binding energies of H, O and small molecules on Ru, Rh and Ir, derived from measurements, the mean absolute error was 0.33 eV (29% of the mean size) in rev-vdW-DF2, 0.49 (43%) in r²SCAN+rVV10, 0.33 (29%) in optB88-vdW and 0.29 (25%) in RPBE. In rev-vdW-DF2, all of them were too strong. RPBE's error is mostly that of NH₃ and two alkanes, which it binds too weakly or not at all. In rev-vdW-DF2, 7 differences between them of over 0.2 eV (0.61 on average) were 25% off, and 100% had the right sign. So rev-vdW-DF2 missed our pass mark (0.2 eV and 25%, with differences under 50% off and 85% right in sign). Trends between faces are barely tested. No measured case had a halogen, a precursor or a large ligand, or was on Mo or a compound.", "In all 26 whole reactions that were checked against tabulated enthalpies (of metal halides, carbonyls and RuO₄), all four methods put the way from the gaseous precursor to the film too far uphill, by a mean 1.6 to 1.9 eV a molecule (47% to 57% of the mean size). Their spread doesn't show this error, and how it's shared among the steps is unknown.", "A random 75 early fragments were searched again, about three times as hard and from another seed. In rev-vdW-DF2 that found a state over 0.1 eV lower (3% of a mean formation energy) in 6 of them, by at most 0.8 eV. The larger ones among them had had about 50 to 65 starts on PET-MAD, where later ones have 112."], "first_starts_that_became_something_else_on_PET-MAD": {"Al(CH3)* + 2 CH3*": 51, "Al(CH3)2* + CH3*": 5}, "adsorption_energy_eV": {"reaction": "Al(CH3)3(g) → Al(CH3)3*", "rev-vdW-DF2": -2.34, "r²SCAN+rVV10": -2.84, "optB88-vdW": -2.24, "RPBE": -0.77, "range": "2.07 eV, 101% of their mean size (0.60 eV without RPBE)", "signs": "agree"}, "formation_energy_eV": {"reaction": "Al(solid) + 3 CH4(g) → Al(CH3)3* + 1.5 H2(g)", "rev-vdW-DF2": -0.33, "r²SCAN+rVV10": -0.66, "optB88-vdW": -0.42, "RPBE": 1.34, "range": "2.00 eV, 291% of their mean size (0.33 eV without RPBE)", "signs": "differ, but only by RPBE's"}, "desorption": {"about": "Whole, by detailed balance with an ideal gas, assuming that every collision sticks with no barrier, on 15 sites a nm². It may react sooner. The adsorbate's atoms vibrate harmonically on a rigid slab, with imaginary modes and those under 50 cm⁻¹ raised to that, which understates the entropy of what is loosely bound.", "°C": [200, 300, 400], "rev-vdW-DF2_zero_point_change_on_adsorbing_eV": 0.01, "free_energy_of_adsorption_at_10_Pa_eV": {"rev-vdW-DF2": [-0.93, -0.64, -0.35], "r²SCAN+rVV10": [-1.43, -1.13, -0.84], "optB88-vdW": [-0.83, -0.53, -0.25], "RPBE": [0.65, 0.94, 1.23]}, "log10_rate_constant_per_s": {"rev-vdW-DF2": [-5.9, -1.7, 1.3], "r²SCAN+rVV10": [-11.2, -6.0, -2.4], "optB88-vdW": [-4.8, -0.8, 2.1], "RPBE": [10.9, 12.2, 13.1], "range": [22.1, 18.2, 15.5], "range_without_RPBE": [6.4, 5.2, 4.5]}}, "in_rev-vdW-DF2": {"bonded": "Al to 4 Rh; C to 1 Rh (×3); H to 1 Rh", "bonds_to_the_slab_Å": {"Al1–Rh(s)": [2.41, 2.53, 2.54, 2.77], "C2–Rh(s)": [2.2], "C6–Rh(s)": [2.42], "H7–Rh(s)": [1.97], "C10–Rh(s)": [2.2]}, "own_bonds_Å": {"Al1–C2": 2.27, "Al1–C6": 2.04, "Al1–C10": 2.26}, "bader_charge_e": 0.76, "bader_charges_e": {"Al1": 2.19, "C2": -0.43, "C6": -0.69, "C10": -0.44}, "work_function_eV": {"clean": 5.15, "with_it": 4.39}, "d_band_centre_of_the_bonded_atoms_when_clean_eV": -1.8, "largest_move_of_a_slab_atom_Å": 0.22, "wavenumbers_cm-1": "57 99 113 134 138 158 189 213 217 251 253 301 386 391 536 553 565 627 654 691 711 1164 1187 1250 1292 1354 1366 1383 1405 1410 2580 2842 2854 2902 2905 2939 2992 2995 3009", "structure_Å": "Al1 0.00 0.00 0.85; C2 -0.61 2.04 1.61; H3 -0.40 3.11 1.83; H4 -1.69 1.87 1.75; H5 -0.06 1.53 2.44; C6 -0.97 -1.16 2.21; H7 -1.67 -2.04 2.05; H8 -1.58 -0.48 2.81; H9 -0.18 -1.61 2.84; C10 2.12 -0.21 1.61; H11 2.13 -1.30 1.75; H12 1.53 0.25 2.44; H13 3.13 0.17 1.82; Rh(s) -0.35 -0.43 -1.50; Rh(s) -0.03 2.14 -0.50; Rh(s) 2.11 0.39 -0.50; Rh(s) -1.68 -2.07 0.08"}, "doubts": ["Some of these results are doubtful; see the notes after them."], "notes_on_the_results": {"doubts": ["In DFT 3 of its 5 starts didn't stay whole, and the lowest of those became Al(CH3)* + 2 CH3*, so this minimum may be a high and short-lived one, whose energy is no guide to how strongly the face binds it."]}, "run_times": ["a search for a fragment's poses with the learned potential PET-MAD (85 atoms): 1,644 s on 16 vCPUs (Intel Xeon).", "relaxations with a learned potential, and not DFT (85 atoms): 46 s on one shared H100.", "rev-vdW-DF2 relaxation of a slab, 6 runs (72 to 85 atoms): 34 to 796 s each on 16 vCPUs (AMD EPYC, Intel Xeon).", "rev-vdW-DF2 single point on a slab, with a search for lower electronic states, 3 runs (72 to 85 atoms): 25 to 363 s each on 16 vCPUs (AMD EPYC).", "r²SCAN+rVV10 single point on a slab, with a search for lower electronic states, 2 runs (72 to 85 atoms): 122 to 149 s each on 16 vCPUs (AMD EPYC).", "optB88-vdW single point on a slab, with a search for lower electronic states, 2 runs (72 to 85 atoms): 38 to 73 s each on 16 vCPUs (AMD EPYC, Intel Xeon).", "RPBE single point on a slab, with a search for lower electronic states, 2 runs (72 to 85 atoms): 29 to 147 s each on 16 vCPUs (AMD EPYC, Intel Xeon).", "rev-vdW-DF2 force constants of an adsorbate by finite differences in the DFT code, 3 runs (85 atoms): 474 to 1,879 s each on 16 vCPUs (AMD EPYC, Intel Xeon)."]}